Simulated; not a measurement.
{"formula": "C26H36CoN2O14", "space_group": "P-1", "property": "relaxed structure and formation energy", "method": {"name": "r²SCAN+rVV10", "program": "dft", "known_error": "On molecular and organic crystals with hydrogen in our tests, none with a Hubbard U, it put 14 formation energies 0.1 eV per atom below their measured enthalpies, and made volumes 5% too small, on average. Its competing phases and elements may have used any of our builds. Put on one zero, their energies agreed within 0.13 meV per atom in nine of ten, but about one magnetic run in fifty ended in another state."}, "notes": ["The hull is built from a list of measured and predicted phases of these elements, in the same method. Most of those were relaxed by a learned potential and then loosely by DFT, which in a few left the potential's cell as it was.", "In our tests the cohesive energies of 22 transition metals missed by 0.4 eV per atom on average, and a compound carries its elements' errors in proportion.", "The formation energy leaves out zero-point energy, which matters with so much hydrogen.", "The cohesive energy is relative to free atoms, and not to free molecules.", "An organic compound can lie far above the hull and still keep, since its bonds change only over high barriers.", "The groups are judged by their atoms' distances, and leave out bonds to metals.", "A label such as H1 counts that element's sites, in the structure's order.", "The formation energy is relative to N₂ molecules, H₂ molecules, ferromagnetic fcc Co (lower in r²SCAN+rVV10 than its usual form), graphite and O₂ molecules.", "Our list of phases has no other structure of this formula, so none was compared.", "Without a U, the gap in r²SCAN+rVV10 of a compound with moments on an open d shell can be several times too narrow.", "r²SCAN+rVV10 can choose the wrong magnetic order, or give one to a crystal that really has none."], "caution": "Some of these results are doubtful; see the notes after them.", "structure": {"cell": {"a": 7.103, "b": 7.408, "c": 13.511, "alpha": 85.43, "beta": 83.51, "gamma": 73.76}, "sites": [["N", "2i", 0.333, 0.7575, 0.7561], ["H", "2i", 0.0106, 0.3335, 0.0756], ["H", "2i", 0.084, 0.6338, 0.0276], ["H", "2i", 0.1101, 0.1537, 0.832], ["H", "2i", 0.1355, 0.5513, 0.4085], ["H", "2i", 0.1308, 0.0429, 0.6413], ["H", "2i", 0.1875, 0.147, 0.1903], ["H", "2i", 0.1864, 0.2971, 0.541], ["H", "2i", 0.1936, 0.8176, 0.1441], ["H", "2i", 0.2537, 0.9478, 0.8313], ["H", "2i", 0.2339, 0.8933, 0.3216], ["H", "2i", 0.3578, 0.8439, 0.057], ["H", "2i", 0.3373, 0.6058, 0.5281], ["H", "2i", 0.3279, 0.1758, 0.9585], ["H", "2i", 0.3866, 0.0169, 0.6098], ["H", "2i", 0.3298, 0.3084, 0.0426], ["H", "2i", 0.3947, 0.5939, 0.8853], ["H", "2i", 0.4427, 0.2951, 0.6208], ["H", "2i", 0.4679, 0.2894, 0.8045], ["Co", "1a", 0, 0, 0], ["C", "2i", 0.1199, 0.5222, 0.212], ["C", "2i", 0.155, 0.3685, 0.2909], ["C", "2i", 0.1574, 0.4068, 0.3899], ["C", "2i", 0.1854, 0.1817, 0.2668], ["C", "2i", 0.1876, 0.2637, 0.4644], ["C", "2i", 0.2146, 0.0379, 0.3397], ["C", "2i", 0.2156, 0.0786, 0.4389], ["C", "2i", 0.2668, 0.9519, 0.6055], ["C", "2i", 0.3177, 0.7605, 0.6581], ["C", "2i", 0.3527, 0.5969, 0.6071], ["C", "2i", 0.3859, 0.5906, 0.806], ["C", "2i", 0.4092, 0.4248, 0.6594], ["C", "2i", 0.4261, 0.4205, 0.7608], ["O", "2i", 0.0525, 0.724, 0.9694], ["O", "2i", 0.076, 0.6911, 0.2361], ["O", "2i", 0.1365, 0.4762, 0.1217], ["O", "2i", 0.1926, 0.0569, 0.8749], ["O", "2i", 0.2276, 0.9054, 0.0912], ["O", "2i", 0.2468, 0.9273, 0.5044], ["O", "2i", 0.4089, 0.2413, 0.9865]], "relaxed_in": "r²SCAN+rVV10", "before_relaxation": {"source": "a measured one from the Crystallography Open Database", "space_group": "P-1", "cell": {"a": 7.435, "b": 7.543, "c": 13.753, "alpha": 84.31, "beta": 83.15, "gamma": 73.33}, "sites": [["N", "2i", 0.3249, 0.7593, 0.7503], ["H", "2i", 0.003, 0.316, 0.0708], ["H", "2i", 0.07, 0.647, 0.0186], ["H", "2i", 0.11, 0.139, 0.84], ["H", "2i", 0.1359, 0.5235, 0.4002], ["H", "2i", 0.1443, 0.0266, 0.6294], ["H", "2i", 0.1893, 0.1538, 0.2011], ["H", "2i", 0.1891, 0.287, 0.5232], ["H", "2i", 0.196, 0.823, 0.128], ["H", "2i", 0.229, 0.964, 0.836], ["H", "2i", 0.2396, 0.917, 0.3236], ["H", "2i", 0.333, 0.854, 0.058], ["H", "2i", 0.3358, 0.6064, 0.5393], ["H", "2i", 0.351, 0.164, 0.982], ["H", "2i", 0.3603, 0.0123, 0.6062], ["H", "2i", 0.383, 0.273, 0.0478], ["H", "2i", 0.3831, 0.5906, 0.8678], ["H", "2i", 0.4235, 0.3213, 0.6288], ["H", "2i", 0.4466, 0.316, 0.7955], ["Co", "1a", 0, 0, 0], ["C", "2i", 0.1227, 0.518, 0.2087], ["C", "2i", 0.1579, 0.3644, 0.2879], ["C", "2i", 0.1575, 0.4015, 0.3846], ["C", "2i", 0.1889, 0.1809, 0.2657], ["C", "2i", 0.1886, 0.2604, 0.4586], ["C", "2i", 0.2191, 0.039, 0.3389], ["C", "2i", 0.2188, 0.079, 0.435], ["C", "2i", 0.264, 0.951, 0.601], ["C", "2i", 0.3131, 0.7613, 0.6541], ["C", "2i", 0.3472, 0.6008, 0.6062], ["C", "2i", 0.3742, 0.5934, 0.8007], ["C", "2i", 0.3986, 0.4313, 0.6596], ["C", "2i", 0.4122, 0.428, 0.7581], ["O", "2i", 0.0399, 0.7279, 0.9721], ["O", "2i", 0.0848, 0.6825, 0.2314], ["O", "2i", 0.1362, 0.4736, 0.121], ["O", "2i", 0.1804, 0.0515, 0.8735], ["O", "2i", 0.2262, 0.9011, 0.0867], ["O", "2i", 0.2523, 0.927, 0.501], ["O", "2i", 0.4157, 0.2336, 0.9917]]}}, "values": {"formation_energy_eV_per_atom": -0.468, "energy_above_hull_meV_per_atom": 146, "cohesive_energy_eV_per_atom": 4.76, "band_gap_eV": 1.97, "gap_is_direct": true, "least_direct_gap_eV": 1.97, "density_g_per_cm3": 1.62, "volume_Å3_per_atom": 8.57, "magnetic_order": "ferromagnetic", "kind_of_order_is_decided_in_this_method": false, "net_moment_μB_per_formula_unit": 3.0, "covalent_groups_of_non_metals_per_formula_unit": {"C13H10NO3": 2, "H2O": 8}, "dimensions_of_bonding": 0, "is_polar": false, "nearest_neighbours_Å": {"H–O": 0.97, "H–C": 1.08, "C–O": 1.26, "N–C": 1.34, "C–C": 1.38, "Co–O": 2.04}, "neighbours": {"N": "2 C at 1.34 Å (118° apart)", "H1, H3, H8, H13 and H15": "1 O at 0.97 to 0.98 Å, facing 1 O at 1.75 to 1.96 Å (O–H···O 162 to 169°)", "H2 and H11": "1 O at 0.99 Å, facing 1 O at 1.66 Å (O–H···O 170 to 178°)", "H4, H5, H6, H7, H10, H12, H14, H16, H17 and H18": "1 C at 1.08 to 1.10 Å", "H9": "1 O at 1.01 Å, facing 1 N at 1.73 Å (O–H···N 174°)", "Co": "6 O (2 at 2.04, 2 at 2.07 and 2 at 2.14 Å) [CoO₆ octahedron, angles 86 to 94°]", "C1": "2 O at 1.26 and 1.28 Å (123° apart) and 1 C at 1.48 Å", "C2": "3 C (1 at 1.39, 1 at 1.40 and 1 at 1.48 Å)", "C3, C4, C5, C6, C10, C12 and C13": "1 H at 1.08 to 1.09 Å and 2 C at 1.38 to 1.40 Å (C–C–C 118 to 121°)", "C7": "1 O at 1.35 Å and 2 C at 1.40 Å", "C8": "2 H at 1.10 Å (108° apart), 1 O at 1.42 Å and 1 C at 1.50 Å (O–C–C 108°)", "C9": "1 N at 1.34 Å and 2 C at 1.39 and 1.50 Å", "C11": "1 H at 1.08 Å, 1 N at 1.34 Å and 1 C at 1.39 Å (N–C–C 123°)", "O1, O4 and O5": "2 H at 0.98 to 1.01 Å (105 to 109° apart) and 1 Co at 2.04 to 2.14 Å", "O2 and O3": "1 C at 1.26 to 1.28 Å", "O6": "2 C at 1.35 and 1.42 Å (119° apart)", "O7": "2 H at 0.97 Å (107° apart)"}, "lowest_mixture_of_other_formulas": [{"formula": "H2O", "space_group": "R-3", "share_of_atoms": 0.456, "formation_energy_eV_per_atom": -1.067, "structure_is_from": "the Materials Project"}, {"formula": "C", "share_of_atoms": 0.323}, {"formula": "NH3·H2O", "space_group": "Pbca", "share_of_atoms": 0.177, "formation_energy_eV_per_atom": -0.675}, {"formula": "CH4", "space_group": "I-43m", "share_of_atoms": 0.032, "formation_energy_eV_per_atom": -0.258, "structure_is_from": "the Materials Project"}, {"formula": "Co", "share_of_atoms": 0.013}], "energy_above_that_mixture_meV_per_atom": 146}, "measured": ["Measured at an unlisted temperature: a = 7.435 Å, b = 7.543 Å, c = 13.753 Å, α = 84.31°, β = 83.15° and γ = 73.33° (Zhang et al., Acta Crystallographica E, 2011; COD 2232178). The relaxed volume is 7.5% smaller. In the measured cell, the relaxed fractional coordinates put every atom but H within 0.12 Å of its measured place, and every H within 0.42 Å. A measured place of H is often rough, above all where it was found with X-rays, which hardly see H and put it too near the atom that it is bonded to."], "notes_on_the_results": {"notes": ["DFT reaches this structure both by itself and after a learned potential has taken the relaxation's first steps. No distortion of lower symmetry was looked for, except any that an order of spins or orbitals brings, so the crystal may be unstable against one.", "Its volume ends 7% smaller than in the measured structure from which it began. The calculation leaves out thermal and zero-point expansion.", "The strongest bonds, judged by their lengths, form separate C₁₃H₁₀O₃N, CoO₆H₁₂ and H₂O groups, and the shortest contact between those is H–O at 1.66 Å. Between atoms other than H it is O–O at 2.64 Å.", "The magnetic order is undecided, since the lowest states are too close to rank with confidence. The spins lie 7.1 Å or more apart and hardly couple, so they would be paramagnetic at all but the lowest temperatures.", "The band gap is direct, at the zone-boundary point k = (0.5, 0, 0.5). Both edges of the gap belong to the minority spin. The conduction bands are as low at the zone-boundary point k = (0, 0, 0.5), to within 0.01 eV. Here k is in the reciprocal axes of the conventional cell."]}, "run_times": {"relaxation_and_ground_state": ["The learned potential PET-OMat, first guess at the structure, which DFT may not use (79 atoms): 49 s on 4 vCPUs (AMD EPYC).", "r²SCAN+rVV10 single point, 19 runs: from 10 s (79 atoms, 18 k-points, spin-polarised, light settings) to 2.8 min (79 atoms, 80 k-points, spin-polarised) on 16 vCPUs, summing to 11 min.", "r²SCAN+rVV10 relaxation, 8 runs (spin-polarised): from 32 s (79 atoms, 12 k-points, 12 steps) to 4.8 min (158 atoms, 40 k-points, 2 steps) on 16 vCPUs, summing to 17 min.", "r²SCAN+rVV10 single point with band energies, 2 runs (79 atoms, 80 k-points, spin-polarised): 3.3 min (bands at 61 k-points) and 3.8 min (bands at 74 k-points) on 16 vCPUs (Intel Xeon).", "Together these used 9.6 vCPU-hours."]}}